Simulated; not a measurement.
{"formula": "B2F4", "space_group": "P2_1/c", "property": "refractive index and optical absorption", "method": {"name": "r²SCAN+rVV10 by independent particles, moved to HSE06's gap, without excitons, local fields, phonons or spin–orbit coupling", "program": "dft", "known_error": "In our tests on three crystals of molecules or rare-gas atoms the refractive index was 6 to 9% too high, partly because their relaxed cells are denser than the measured ones."}, "notes": ["The onsets rest on HSE06's gap, which is too narrow in such crystals, and leave out excitons, which lower a real edge and so take back much of that error, or reverse it. In our two tests, that gap lay 0.3 and 0.4 eV above the measured edge of absorption.", "The remaining notes are on the crystal's structure and ground state.", "In a crystal of molecules, the gap in r²SCAN+rVV10 was typically 35 to 45% narrower than by G₀W₀ in our tests."], "caution": "The crystal's structure or ground state is in some doubt; see the notes after the results.", "values": {"refractive_index_at_long_wavelengths": 1.41, "electronic_permittivity": 1.99, "refractive_index_at_589_nm": 1.42, "refractive_index_at_589_nm_by_polarisation": {"at 51° from c": 1.4, "along b": 1.4, "at 24° from a": 1.45}, "birefringence_at_long_wavelengths": 0.047, "birefringence_at_589_nm": 0.048, "abbe_number": 77, "onset_of_direct_absorption_at_1_per_μm_eV": 6.67, "onset_above_band_gap_eV": 0.15, "onset_of_direct_absorption_at_10_per_μm_eV": 6.87, "direct_absorption_at_589_nm_per_μm": 0, "efficiency_of_an_ideal_solar_cell_0.5_μm_thick_by_direct_absorption_percent": 0.0}, "structure": {"cell": {"a": 4.538, "b": 5.493, "c": 6.409, "beta": 116.88}, "sites": [["B", "4e", 0.147, 0.0321, 0.1399], ["F", "4e", 0.1056, -0.0302, 0.3246], ["F", "4e", 0.425, 0.1448, 0.1811]], "relaxed_in": "r²SCAN+rVV10", "starting_structure": "a measured one from the Crystallography Open Database"}, "ground_state": {"method": "r²SCAN+rVV10", "program": "dft", "energy_above_hull_meV_per_atom": 137, "magnetic_order": "none"}, "notes_on_the_results": {"notes": ["Every transition is moved up by 1.28 eV, which makes the least direct gap 6.66 eV, as in HSE06. The band gap in HSE06 is 6.52 eV, and without phonons nothing is absorbed between the two.", "The transition across r²SCAN+rVV10's least direct gap, at Γ, is weak: its Kane energy 2|p|²/m is 0.36 eV, as a mean over polarisations. No transition at that point up to 3.0 eV higher has a mean Kane energy of 1 eV.", "Some polarisation reaches 1 per μm at 6.66 eV, and at 6.86 eV all of them do, a spread of 0.20 eV. The first polarisation lies at 8° from a and the last nearly perpendicular to the ab plane, 87° apart.", "Up to 14 eV, the mean ε₂, smoothed by 0.1 eV, has peaks of 0.96 at 7.2 eV, 1.5 at 10.0 eV, 1.4 at 11.0 eV and 1.2 at 12.1 eV.", "The remaining notes are on the crystal's structure and ground state.", "The crystal's relaxation moved far from the starting structure.", "Its volume ends 16% smaller and its cell's b ends 16% shorter than in the measured structure from which it began. The calculation leaves out thermal and zero-point expansion."]}, "run_times": {"this_property": ["HSE06 single point with band energies (12 atoms, 36 k-points, bands at 8 k-points): 14 s on 16 vCPUs (AMD EPYC).", "r²SCAN+rVV10 single point with independent-particle optics (12 atoms, 120 k-points, 60-point k-mesh for the optics, 67 bands, k·p interpolation between the k-points): 27 s on 4 vCPUs (AMD EPYC).", "r²SCAN+rVV10 single point with independent-particle optics (12 atoms, 120 k-points, 1 k-point for the optics, 22 empty bands): 16 s on 4 vCPUs (AMD EPYC).", "Together these used 6.6 vCPU-minutes."]}}